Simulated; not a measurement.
{"formula": "YInTeSe", "space_group": "R3m", "property": "phonon spectrum", "method": {"name": "harmonic phonons by finite displacements in r²SCAN+rVV10", "program": "The DFT code for the forces and phonopy 4.13 for the interpolation, with our own scripts for the force constants and sums", "known_error": "In our tests of r²SCAN on insulators without moments, the highest optical frequency at Γ, without any longitudinal shift, was typically 1.3% from the measured one (91 crystals) and the entropy at 298 K 1.2% (62), with nine in ten within about 6 and 4%, but one soft polar mode was 30% too low."}, "notes": ["The force constants are from frozen waves at 4 distinct wavevectors, on a superlattice that is at least 8 Å across.", "The LO–TO splitting is from Born charges and ε∞ found by perturbation theory with r²SCAN.", "The optical frequencies at Γ are without the shift of the longitudinal modes.", "On a superlattice under 10 Å across the displacements may be off by 5% or more, since it has few of the long waves on which they rest.", "The sums over the modes are given whether or not the crystal survives to each temperature, and leave out anharmonicity and thermal expansion.", "An instability between the calculated wavevectors could be missed, as could a weak one to a uniform strain.", "The Debye temperature is that of a Debye spectrum with the same mean frequency, and can lie far from the usual one, which rests on the sound waves.", "The dispersion's lines are in the reciprocal axes of the conventional cell, and run from Γ up to the wave that doubles the primitive cell. A point with * is interpolated, which is least sure for the lowest branches, and can make a real mode imaginary. At ζ = 0 the longitudinal modes have their shift for that direction. On a superlattice under 10 Å across, a low mode with * can be off by half or more, as one was in our test of HfVGe.", "Wavevectors q are in the reciprocal axes of the conventional cell.", "The values leave out spin–orbit coupling.", "The remaining notes are on the crystal's structure and ground state.", "Without spin–orbit coupling, a narrow gap in r²SCAN+rVV10 of a compound of Sb, Te, Hg or Tl can be too wide as well as too narrow."], "values": {"has_imaginary_modes": false, "highest_frequency_cm-1": 212, "optical_frequencies_at_gamma_cm-1": [51, 51, 75, 99, 99, 135, 155, 155, 182], "highest_longitudinal_frequency_at_gamma_cm-1": 211, "frequencies_at_zone_boundary_cm-1": {"q = (0, 0, 3/2)": [22, 22, 49, 49, 49, 89, 98, 98, 142, 156, 156, 212], "q = (0, 1/2, 1)": [32, 41, 56, 74, 81, 102, 105, 107, 126, 152, 164, 189], "q = (1/2, 0, 1/2)": [41, 43, 48, 64, 75, 98, 107, 111, 130, 153, 162, 184]}, "dispersion_cm-1": {"(ζ, 0, 0)": {"ζ = 0": [0, 0, 0, 51, 56, 75, 99, 105, 135, 155, 182, 202], "ζ = 3/8*": [38, 41, 52, 71, 72, 98, 104, 110, 127, 153, 159, 190], "ζ = 3/4*": [31, 40, 60, 64, 73, 85, 95, 115, 129, 155, 167, 190], "ζ = 9/8*": [30, 31, 46, 52, 61, 84, 98, 110, 133, 155, 173, 196], "ζ = 3/2": [32, 41, 56, 74, 81, 102, 105, 107, 126, 152, 164, 189]}, "(ζ, ζ, 0)": {"ζ = 0": [0, 0, 0, 51, 56, 75, 99, 105, 135, 155, 182, 202], "ζ = 1/6*": [32, 46, 50, 71, 72, 93, 99, 106, 124, 155, 165, 191], "ζ = 1/4*": [36, 45, 52, 65, 90, 100, 104, 109, 125, 158, 164, 178], "ζ = 1/3*": [36, 43, 53, 66, 96, 102, 105, 117, 118, 160, 167, 170], "ζ = 1/2": [32, 41, 56, 74, 81, 102, 105, 107, 126, 152, 164, 189]}, "(0, 0, ζ)": {"ζ = 0": [0, 0, 0, 51, 51, 99, 99, 111, 135, 155, 155, 211], "ζ = 3/8*": [8, 8, 16, 51, 51, 99, 99, 108, 137, 155, 155, 211], "ζ = 3/4*": [15, 15, 31, 50, 50, 98, 98, 101, 139, 155, 155, 211], "ζ = 9/8*": [20, 20, 44, 50, 50, 93, 98, 98, 141, 156, 156, 212], "ζ = 3/2": [22, 22, 49, 49, 49, 89, 98, 98, 142, 156, 156, 212]}}, "density_of_states": {"bin_width_cm-1": 20, "percent_of_modes": [0, 10, 16, 12, 15, 13, 8, 8, 11, 6, 0]}, "mean_frequency_cm-1": 101, "mean_frequency_by_element_cm-1": {"Y": 132, "In": 55, "Te": 94, "Se": 123}, "debye_temperature_of_the_mean_frequency_K": 194, "widest_gap_cm-1": 10, "branch_groups": [{"branches": 9, "range_cm-1": [0, 142], "kinetic_energy_percent": {"In": 33, "Te": 32, "Se": 20, "Y": 14}}, {"branches": 3, "range_cm-1": [152, 212], "kinetic_energy_percent": {"Y": 57, "Se": 40}}], "zero_point_energy_meV_per_atom": 18.8, "vibrational_free_energy_meV_per_atom": {"50 K": 17, "100 K": 9, "200 K": -22, "298 K": -65, "600 K": -241, "1000 K": -533}, "vibrational_entropy_J_per_K_mol_atoms": {"50 K": 9.4, "100 K": 21.4, "200 K": 36.9, "298 K": 46.6, "600 K": 63.8, "1000 K": 76.5}, "isochoric_heat_capacity_J_per_K_mol_atoms": {"50 K": 13.6, "100 K": 20.5, "200 K": 23.7, "298 K": 24.4, "600 K": 24.8, "1000 K": 24.9}, "isochoric_specific_heat_at_298_K_J_per_g_K": 0.237, "mean_on_site_force_constant_N_per_m": {"Y": 104, "In": 24, "Te": 75, "Se": 78}, "rms_displacement_along_one_axis_at_298_K_Å": {"Y": 0.112, "In": 0.175, "Te": 0.115, "Se": 0.112}, "rms_displacement_along_one_axis_at_0_K_Å": {"Y": 0.043, "In": 0.055, "Te": 0.041, "Se": 0.046}, "rms_displacement_by_axis_at_298_K_Å": {"Y": {"c": 0.138, "perpendicular to c": 0.096}, "In": {"c": 0.174, "perpendicular to c": 0.176}, "Te": {"c": 0.124, "perpendicular to c": 0.109}, "Se": {"c": 0.119, "perpendicular to c": 0.108}}}, "structure": {"cell": {"a": 4.239, "c": 23.971}, "sites": [["Y", "3a", 0, 0, 0], ["In", "3a", 0, 0, 0.1639], ["Te", "3a", 0, 0, 0.5862], ["Se", "3a", 0, 0, 0.3932]], "relaxed_in": "r²SCAN+rVV10", "starting_structure": "a calculated one from the Alexandria database"}, "ground_state": {"method": "r²SCAN+rVV10", "program": "dft", "energy_above_hull_meV_per_atom": 79, "magnetic_order": "none"}, "notes_on_the_results": {"notes": ["The zone's boundary is listed only where a wave doubles the cell. The softest mode there has 32% of its kinetic energy on In, 30% on Te, 22% on Y and 15% on Se, and moves the atoms mostly perpendicular to c."]}, "run_times": {"this_property": ["r²SCAN+rVV10 single point, 9 runs (4 atoms, 400 k-points): 14 to 34 s each on 4 vCPUs, summing to 4.4 min.", "r²SCAN+rVV10 single point, 20 runs (8 atoms, 200 k-points): 12 to 17 s each on 16 vCPUs, summing to 4.7 min.", "r²SCAN DFPT permittivity and Born charges with their ground state (4 atoms, 196 k-points, further k-points of its own for the field's response): 51 s on 4 vCPUs (AMD EPYC).", "phonopy, phonon spectrum and thermal properties from given force constants (4 atoms): 2 s on 4 vCPUs (AMD EPYC).", "phonopy, phonon density of states from given force constants (4 atoms): 1 s on 4 vCPUs (AMD EPYC).", "phonopy, phonon dispersion from given force constants (4 atoms): 2 s on 4 vCPUs (AMD EPYC).", "Together these used 97 vCPU-minutes."]}}